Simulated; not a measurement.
{"formula": "C6H11N2O4P", "space_group": "P-1", "property": "relaxed structure and formation energy", "method": {"name": "r²SCAN+rVV10", "program": "dft", "known_error": "On molecular and organic crystals with hydrogen in our tests, none with a Hubbard U, it put 14 formation energies 0.1 eV per atom below their measured enthalpies, and made volumes 5% too small, on average. Its competing phases and elements may have used any of our builds. Put on one zero, their energies agreed within 0.13 meV per atom in nine of ten, but about one magnetic run in fifty ended in another state."}, "notes": ["The hull is built from a list of measured and predicted phases of these elements, in the same method. Most of those were relaxed by a learned potential and then loosely by DFT, which in a few left the potential's cell as it was.", "The formation energy leaves out zero-point energy, which matters with so much hydrogen, and in our tests those of compounds rich in N–H bonds lay 0.06 to 0.19 eV per atom below their measured enthalpies.", "The cohesive energy is relative to free atoms, and not to free molecules.", "An organic compound can lie far above the hull and still keep, since its bonds change only over high barriers.", "The groups are judged by their atoms' distances, and leave out bonds to metals.", "A label such as C1 counts that element's sites, in the structure's order.", "The formation energy is relative to graphite, H₂ molecules, black P (measured enthalpies usually start from red P or else from white P, which lies higher), O₂ molecules and N₂ molecules.", "In a crystal of molecules, the gap in r²SCAN+rVV10 was typically 35 to 45% narrower than by G₀W₀ in our tests."], "caution": "Some of these results are doubtful; see the notes after them.", "values": {"formation_energy_eV_per_atom": -0.633, "energy_above_hull_meV_per_atom": 125, "cohesive_energy_eV_per_atom": 4.65, "band_gap_eV": 4.05, "gap_is_direct": false, "least_direct_gap_eV": 4.25, "density_g_per_cm3": 1.6, "volume_Å3_per_atom": 8.9, "magnetic_order": "none", "covalent_groups_of_non_metals_per_formula_unit": {"C6H9N2": 1, "H2PO4": 1}, "dimensions_of_bonding": 0, "is_polar": false, "nearest_neighbours_Å": {"H–O": 1.01, "H–N": 1.02, "C–H": 1.08, "C–C": 1.39, "P–O": 1.51}, "neighbours": {"C1, C3, C4 and C5": "1 H at 1.08 to 1.09 Å and 2 C at 1.39 to 1.40 Å (C–C–C 119 to 121°)", "C2 and C6": "2 C at 1.39 to 1.40 Å and 1 N at 1.41 to 1.46 Å", "H1, H2 and H7": "1 N at 1.04 to 1.05 Å, facing 1 O at 1.64 to 1.72 Å (N–H···O 171 to 176°)", "H3, H5, H6 and H8": "1 C at 1.08 to 1.09 Å", "H4": "1 O at 1.01 Å, facing 1 N at 1.69 Å (O–H···N 165°)", "H9": "1 O at 1.03 Å, facing 1 O at 1.47 Å (O–H···O 177°)", "H10": "1 N at 1.02 Å, facing 1 O at 2.16 Å (N–H···O 142°)", "H11": "1 N at 1.02 Å, facing 1 O at 1.95 Å (N–H···O 167°)", "P": "4 O at 1.51 to 1.58 Å", "O1": "1 H at 1.47 Å (bonded to another atom) and 1 P at 1.51 Å", "O2 and O4": "1 H at 1.01 to 1.03 Å and 1 P at 1.56 to 1.58 Å", "O3": "1 P at 1.52 Å", "N1": "3 H (1 at 1.04 and 2 at 1.05 Å) and 1 C at 1.46 Å", "N2": "2 H at 1.02 Å (108° apart) and 1 C at 1.41 Å"}, "lowest_mixture_of_other_formulas": [{"formula": "(NH4)2HPO4", "space_group": "P2_1/c", "share_of_atoms": 0.667, "formation_energy_eV_per_atom": -1.097, "structure_is_from": "the Materials Project"}, {"formula": "C", "share_of_atoms": 0.229}, {"formula": "CH4", "space_group": "I-43m", "share_of_atoms": 0.104, "formation_energy_eV_per_atom": -0.258, "structure_is_from": "the Materials Project"}], "energy_above_that_mixture_meV_per_atom": 125}, "structure": {"cell": {"a": 4.421, "b": 9.613, "c": 10.257, "alpha": 92.02, "beta": 90.14, "gamma": 101.44}, "sites": [["C", "2i", 0.0603, 0.3153, 0.0073], ["C", "2i", 0.0714, 0.1875, 0.2438], ["C", "2i", 0.1044, 0.8846, 0.8591], ["C", "2i", 0.1114, 0.821, 0.9781], ["C", "2i", 0.2352, 0.3871, 0.1101], ["C", "2i", 0.2442, 0.3245, 0.2306], ["H", "2i", 0.0388, 0.0074, 0.3509], ["H", "2i", 0.1242, 0.8611, 0.5766], ["H", "2i", 0.0569, 0.3662, 0.9149], ["H", "2i", 0.1661, 0.5166, 0.3753], ["H", "2i", 0.2322, 0.9917, 0.8456], ["H", "2i", 0.2471, 0.8766, 0.0588], ["H", "2i", 0.2604, 0.1501, 0.4251], ["H", "2i", 0.3652, 0.4943, 0.0997], ["H", "2i", 0.2976, 0.2283, 0.7239], ["H", "2i", 0.4109, 0.5229, 0.6925], ["H", "2i", 0.4762, 0.3453, 0.4066], ["P", "2i", 0.2391, 0.7457, 0.3601], ["O", "2i", -0.0199, 0.1623, 0.6842], ["O", "2i", 0.0352, 0.592, 0.374], ["O", "2i", 0.3994, 0.7999, 0.4883], ["O", "2i", 0.4776, 0.7282, 0.2517], ["N", "2i", 0.0623, 0.1176, 0.3681], ["N", "2i", 0.4045, 0.404, 0.3361]], "relaxed_in": "r²SCAN+rVV10", "before_relaxation": {"source": "a measured one from the Crystallography Open Database", "space_group": "P-1", "cell": {"a": 4.556, "b": 9.689, "c": 10.752, "alpha": 91.3, "beta": 95.16, "gamma": 100.71}, "sites": [["C", "2i", 0.0649, 0.3085, 0.0063], ["C", "2i", 0.0814, 0.1975, 0.2389], ["C", "2i", 0.0909, 0.8786, 0.8611], ["C", "2i", 0.0989, 0.8227, 0.978], ["C", "2i", 0.2347, 0.3847, 0.1054], ["C", "2i", 0.2465, 0.3312, 0.2245], ["H", "2i", 0.045, 0.043, 0.353], ["H", "2i", 0.059, 0.8434, 0.599], ["H", "2i", 0.063, 0.349, 0.93], ["H", "2i", 0.128, 0.549, 0.358], ["H", "2i", 0.191, 0.972, 0.848], ["H", "2i", 0.22, 0.873, 0.042], ["H", "2i", 0.258, 0.165, 0.408], ["H", "2i", 0.343, 0.475, 0.094], ["H", "2i", 0.394, 0.202, 0.701], ["H", "2i", 0.448, 0.525, 0.696], ["H", "2i", 0.454, 0.371, 0.389], ["P", "2i", 0.2061, 0.757, 0.373], ["O", "2i", 0.0208, 0.1511, 0.6564], ["O", "2i", 0.0237, 0.6023, 0.3566], ["O", "2i", 0.3632, 0.7836, 0.5023], ["O", "2i", 0.4318, 0.7689, 0.2728], ["N", "2i", 0.0794, 0.1358, 0.3613], ["N", "2i", 0.4012, 0.4162, 0.3273]]}}, "measured": ["The calculation began from the structure of COD 2007900 (Trojette et al., Acta Crystallographica C, 1998, doi:10.1107/S0108270198009147)."], "notes_on_the_results": {"notes": ["DFT reaches this structure both by itself and after a learned potential has taken the relaxation's first steps. No distortion of lower symmetry was looked for, except any that an order of spins or orbitals brings, so the crystal may be unstable against one.", "The crystal's relaxation moved far from the starting structure.", "Its volume ends 8% smaller than in the measured structure from which it began. The calculation leaves out thermal and zero-point expansion.", "The strongest bonds, judged by their lengths, form separate C₆H₉N₂ and H₂PO₄ groups, and the shortest contact between those is H–O at 1.47 Å. That joins two of one kind of part, and not parts of different kinds. Between atoms other than H it is O–O at 2.50 Å.", "Another structure of this formula, in space group Pnma, made of separate C₆H₉N₂ and H₂PO₄ groups whose atoms are bonded differently, lies 7 meV per atom below the crystal. That structure has a formation energy of −0.640 eV per atom and 9.1 Å³ per atom, and is listed with 96 atoms in its primitive cell. On its own mesh of k-points, that structure's gap is 3.4 eV in r²SCAN+rVV10.", "No moments survive from a start with parallel spins.", "The band gap is indirect, from a point near k = (−0.52, 0.29, 0.42) to Γ. The least direct gap lies at a point near k = (−0.49, 0.24, 0.38). Here k is in the reciprocal axes of the conventional cell."]}, "run_times": {"relaxation_and_ground_state": ["The learned potential PET-MAD, first guess at the structure, which DFT may not use (48 atoms): 27 s on 4 vCPUs (Intel Xeon).", "r²SCAN+rVV10 single point, 2 runs (48 atoms, 20 k-points, spin-polarised): 11 to 12 s each on 16 vCPUs (Intel Xeon).", "r²SCAN+rVV10 relaxation, 5 runs (48 atoms): from 8 s (20 k-points, 2 steps) to 53 s (96 k-points, 2 steps) on 16 vCPUs (Intel Xeon), summing to 1.9 min.", "r²SCAN+rVV10 single point with band energies, 3 runs (48 atoms, 20 k-points): from 7 s (bands at 46 k-points) to 11 s (bands at 15 k-points) on 16 vCPUs, summing to 26 s.", "Together these used 46 vCPU-minutes."]}}